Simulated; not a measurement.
{"formula": "Fr2RbEuF6", "space_group": "Fm-3m", "property": "magnetic ordering temperature, exchange couplings and magnons", "method": {"name": "r²SCAN+U (U = 5.4 eV on Eu) linear response, with a classical Monte Carlo", "program": "The DFT code and UppASD 6.0.2", "known_error": "Our tests had too few crystals with such spins to give its error."}, "notes": ["These values belong to the calculated collinear order, which may well not be the real one, and another order would have others.", "The spins are turned slightly, with all the electrons free to relax, and the energy is mapped on E = −Σ J e·e over pairs of unit vectors, so a positive J favours parallel spins.", "The response is on a k-mesh of 108 points, with 112 empty bands and a smearing of 0.05 eV.", "The values leave out spin–orbit coupling.", "The remaining notes are on the crystal's structure and ground state.", "Nearly all the compounds of Fr from which the hull is built are copies of like elements' compounds, so a missing competing phase is likelier than usual.", "r²SCAN puts Eu's filled 4f levels too high, which narrows the gap of a compound of divalent Eu or closes it, and its volume can be 5% too small. It also binds trivalent Eu too weakly, by about 0.6 eV for each Eu atom beyond its usual error, in our test against measurement.", "Beside the open 4f shell of trivalent Ce, Eu or Yb, the gap in r²SCAN usually opens at the 4f levels, and was 4 to 8 times too narrow in our tests on five oxides.", "With spin–orbit coupling a gap in r²SCAN is usually too narrow, so it needn't be nearer the real one than the gap without.", "r²SCAN can choose the wrong magnetic order, or give one to a crystal that really has none."], "caution": "Some of these results are doubtful; see the notes after them.", "structure": {"cell": {"a": 9.804}, "sites": [["Fr", "8c", 0.25, 0.25, 0.25], ["Rb", "4a", 0, 0, 0], ["Eu", "4b", 0.5, 0.5, 0.5], ["F", "24e", 0.2734, 0, 0]], "relaxed_in": "r²SCAN", "starting_structure": "a guess, made by putting other elements into another crystal's structure, with its cell estimated from like compounds, by learned potentials and a fit to DFT's volumes"}, "values": {"curie_temperature_K": null}, "ground_state": {"method": "r²SCAN", "program": "dft", "energy_above_hull_meV_per_atom": 0, "magnetic_order": "ferromagnetic", "kind_of_order_is_decided_in_this_method": false}, "notes_on_the_results": {"notes": ["In this calculation it is an insulator. Its spins are Eu 5.99 μB, with what they induce around them.", "No coupling reaches 0.01 meV, so its spins are as good as free, and there are no values.", "In our tests this response put near neighbours' couplings up to about 4 meV too far in favour of the order that it started from. With couplings as weak as these, that can decide whether the order is stable, and raise its temperature and its magnons' energies and speeds.", "The remaining notes are on the crystal's structure and ground state.", "Its Eu has a moment of about 6 μB, which marks it as trivalent, or nearly so. The real trivalent ion has no moment in its ground state, since its orbital moment, which is left out here, cancels its spin. r²SCAN also puts its one empty majority-spin 4f level at or just above the Fermi level, which closes any real gap or makes it far too narrow.", "The magnetic order is undecided, since the lowest states are too close to rank with confidence.", "A distortion to a lower symmetry strains the crystal by up to 0.5% and shifts atoms by up to 0.08 Å, which is averaged out in the structure that is given."]}, "run_times": {"this_property": ["r²SCAN+U single point (10 atoms, 4×4×4 k-mesh, spin-polarised, light settings): 40 s on 4 vCPUs (Intel Xeon).", "r²SCAN+U single point with exchange couplings (10 atoms, 108 k-points, spin-polarised): 69 s on 16 vCPUs (Intel Xeon).", "Together these used 21 vCPU-minutes."]}}